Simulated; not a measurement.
{"formula": "RbYHgI6", "space_group": "P312", "property": "Bader charges", "method": {"name": "r²SCAN+rVV10, with Bader's analysis of the density", "program": "our DFT code", "known_error": "In our tests on over 100 crystals, our DFT code's and VASP's mean charges of an element differed by 0.01 e in the median, and by about 0.3 e at most, in perchlorates, where our DFT code's match a calculation with all the electrons."}, "notes": ["A Bader charge is not an oxidation state: in a salt it's usually smaller, and in an alloy it also counts how the atoms share the space.", "Our own script averages the atoms' charges, and gives any maximum of the density on a bond between two like atoms of a non-metal or metalloid to those atoms.", "The values leave out spin–orbit coupling.", "The remaining notes are on the crystal's structure and ground state.", "The gap of a halide in r²SCAN+rVV10 is typically 25 to 35% too narrow, by our tests.", "With spin–orbit coupling a gap in r²SCAN+rVV10 is usually too narrow, so it needn't be nearer the real one than the gap without."], "values": {"mean_charges_e": {"Rb": 0.84, "Y": 1.99, "Hg": 0.57, "I": -0.57}, "mean_basin_volumes_Å3": {"Rb": 30.3, "Y": 16.0, "Hg": 23.1, "I": 53.9}}, "structure": {"cell": {"a": 7.803, "c": 7.679}, "sites": [["Rb", "1a", 0, 0, 0], ["Y", "1d", "1/3", "2/3", 0.5], ["Hg", "1f", "2/3", "1/3", 0.5], ["I", "6l", -0.0001, 0.3739, 0.7306]], "relaxed_in": "r²SCAN+rVV10", "starting_structure": "a calculated one from the Alexandria database"}, "ground_state": {"method": "r²SCAN+rVV10", "program": "our DFT code", "energy_above_hull_meV_per_atom": 60, "magnetic_order": "none"}, "notes_on_the_results": {"notes": ["The basins leave out 3% of the cell, where the density is under 0.001 electrons per bohr³."]}, "run_times": {"this_property": ["Our DFT code, r²SCAN+rVV10 single point with Bader charges (9 atoms, 5×5×5 k-mesh): 33 s on 4 vCPUs (Intel Xeon)."]}}